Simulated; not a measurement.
{"formula": "Dy2Fe12P7", "space_group": "Pm", "property": "magnetic moments under pressure", "method": {"name": "r²SCAN, from cells of slightly less and more volume with the shape and atoms relaxed, at 0 K", "program": "our DFT code", "known_error": "In our tests of r²SCAN on three strongly magnetic metals, the net moment's fall with pressure was within 12% of the measured one in two of them, but three times too small in YFe₂, and in 29 crystals whose d ln m/d ln V was 1 or more, another meta-GGA found no magnetic order in half, and typically differed by a factor of two in the rest; none of those tests used our PAW files with 4f in the core."}, "notes": ["The remaining notes are on the crystal's structure and ground state.", "Dy is calculated as trivalent, with its 4f electrons held in the core, so their moment and levels are left out. Its PAW file is pslibrary's, regenerated with an added f projector that was set by agreement with VASP.", "r²SCAN puts the magnetic metals Cr, Fe and Co too low in energy beside many of their compounds, so one that has been made can seem unstable, most of all where that element is among its competing phases.", "r²SCAN can give a metal moments that are too large, or that the real one lacks, and can choose the wrong order."], "caution": "The crystal's structure or ground state is in some doubt; see the notes after the results.", "structure": {"cell": {"a": 9.249, "b": 3.56, "c": 9.404, "beta": 119.4}, "sites": [["Dy", "1a", 0, 0, 0], ["Dy", "1b", 0.3293, 0.5, 0.6616], ["Fe", "1a", 0.0895, 0, 0.7091], ["Fe", "1a", 0.2842, 0, 0.3764], ["Fe", "1a", 0.3984, 0, 0.1699], ["Fe", "1a", 0.6078, 0, 0.8974], ["Fe", "1a", 0.7854, 0, 0.6094], ["Fe", "1a", 0.823, 0, 0.217], ["Fe", "1b", 0.0515, 0.5, 0.2848], ["Fe", "1b", 0.2321, 0.5, 0.9422], ["Fe", "1b", 0.5334, 0.5, 0.424], ["Fe", "1b", 0.5773, 0.5, 0.1314], ["Fe", "1b", 0.7071, 0.5, 0.764], ["Fe", "1b", 0.8881, 0.5, 0.472], ["P", "1a", 0.075, 0, 0.4559], ["P", "1a", 0.3725, 0, 0.9196], ["P", "1a", 0.539, 0, 0.617], ["P", "1a", 0.6678, 0, 0.3397], ["P", "1b", 0.2606, 0.5, 0.2022], ["P", "1b", 0.7817, 0.5, 0.0412], ["P", "1b", 0.9541, 0.5, 0.752]], "relaxed_in": "r²SCAN", "starting_structure": "a calculated one from the Materials Project"}, "values": {"log_moment_slope_with_log_volume": 1.74, "hydrostatic_bulk_modulus_GPa": 125}, "ground_state": {"method": "r²SCAN", "program": "our DFT code", "energy_above_hull_meV_per_atom": 29, "magnetic_order_without_4f_moments": "ferrimagnetic", "kind_of_order_is_decided_in_this_method": false}, "notes_on_the_results": {"notes": ["With 2% less and more volume (steps of 0.02 in ln V), and the shape and atoms relaxed, in the same magnetic order, the pressure changes by +2.58 and −2.43 GPa, which is a bulk modulus of 125 GPa. Each 1% of volume changes a by 0.35%, b by 0.28% and c by 0.36%, and the angles too.", "The integral of the spin density's size, which is 1.45 μB per atom, changes by −3.70% when squeezed and by +3.26% when stretched, so d ln m/d ln V is 1.74. The net moment changes by +0.057 and −0.018 μB per formula unit.", "The remaining notes are on the crystal's structure and ground state.", "The crystal's relaxation began in space group P-6 with 21 atoms in the primitive cell, and didn't keep that symmetry.", "A non-collinear magnetic order, of which none was calculated, is likely to be lower."]}, "run_times": {"this_property": ["Our DFT code, r²SCAN relaxation in a fixed cell, 7 runs (21 atoms, 320 k-points, spin-polarised): from 2.7 min (4 steps) to 10 min (6 steps) on 16 vCPUs, summing to 39 min."]}}